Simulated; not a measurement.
{"formula": "Cs2Sn3Se7", "space_group": "C2/c", "property": "relaxed structure and formation energy", "method": {"name": "r²SCAN+rVV10", "program": "dft"}, "notes": ["A learned potential took the relaxation's first steps, and DFT finished it. No distortion of lower symmetry was looked for, except any that an order of spins or orbitals brings, so the crystal may be unstable against one.", "The values with spin–orbit coupling rest on a further run, with no atom moved. All the others leave it out.", "The hull is built from a list of measured and predicted phases of these elements, in the same method. Most of those were relaxed by a learned potential and then loosely by DFT, which in a few left the potential's cell as it was.", "A label such as Cs1 counts that element's sites, in the structure's order.", "The formation energy is relative to bcc Cs, grey Sn and trigonal Se.", "Our list of phases has no other structure of this formula, so none was compared.", "The gap in r²SCAN+rVV10 is typically 20 to 30% too narrow, by our tests."], "values": {"formation_energy_eV_per_atom": -0.748, "energy_above_hull_meV_per_atom": 33, "cohesive_energy_eV_per_atom": 3.32, "band_gap_eV": 1.8, "gap_is_direct": true, "least_direct_gap_eV": 1.8, "density_g_per_cm3": 3.64, "volume_Å3_per_atom": 44.72, "magnetic_order": "none", "formation_energy_with_spin_orbit_eV_per_atom": -0.746, "band_gap_with_spin_orbit_eV": 1.77, "least_direct_gap_with_spin_orbit_eV": 1.8, "dimensions_of_bonding": 3, "is_polar": false, "nearest_neighbours_Å": {"Sn–Se": 2.53, "Cs–Se": 3.63}, "neighbours": {"Cs1": "8 Se at 3.72 to 3.94 Å [1 more Se at 4.68 Å]", "Cs2": "7 Se at 3.63 to 3.97 Å [1 more Se at 4.56 Å]", "Sn1, Sn2 and Sn3": "5 Se at 2.53 to 2.84 Å [SnSe₅ trigonal bipyramid]", "Se1, Se3, Se5 and Se7": "2 Sn at 2.53 to 2.70 Å (86 to 95° apart) and 2 Cs at 3.64 to 3.97 Å", "Se2": "2 Sn at 2.59 and 2.60 Å (93° apart) and 3 Cs (1 at 3.81, 1 at 3.84 and 1 at 3.94 Å)", "Se4": "3 Sn (1 at 2.71, 1 at 2.76 and 1 at 2.84 Å) and 3 Cs (1 at 3.63, 1 at 3.91 and 1 at 3.93 Å)", "Se6": "2 Sn at 2.55 and 2.68 Å (86° apart) and 1 Cs at 3.86 Å"}, "shortest_distances_of_other_pairs_Å": {"Sn–Sn": 3.57}, "lowest_mixture_of_other_formulas": [{"formula": "Cs2Sn2Se5", "space_group": "C2/c", "share_of_atoms": 0.75, "formation_energy_eV_per_atom": -0.895, "structure_is_by_analogy": true}, {"formula": "SnSe2", "space_group": "P-3m1", "share_of_atoms": 0.25, "formation_energy_eV_per_atom": -0.443, "structure_is_from": "the Materials Project"}], "energy_above_that_mixture_meV_per_atom": 33}, "measured": ["Measured: density 3.57 g/cm³ (monoclinic, single crystal, directly measured, not X-ray density)."], "structure": {"cell": {"a": 23.399, "b": 13.546, "c": 14.493, "beta": 110.85}, "sites": [["Cs", "8f", 0.0985, 0.0866, 0.448], ["Cs", "8f", 0.1635, 0.3824, 0.9314], ["Sn", "8f", 0.0733, 0.1463, 0.7376], ["Sn", "8f", 0.1918, 0.0465, 0.2465], ["Sn", "8f", 0.2283, 0.2237, 0.7288], ["Se", "8f", 0.0424, 0.175, 0.8871], ["Se", "8f", 0.0734, 0.0308, 0.1697], ["Se", "8f", 0.1156, 0.2833, 0.6566], ["Se", "8f", 0.1917, 0.1101, 0.8633], ["Se", "8f", 0.194, 0.1946, 0.1227], ["Se", "8f", 0.2441, 0.1554, 0.396], ["Se", "8f", 0.2473, 0.06, 0.6558]], "relaxed_in": "r²SCAN+rVV10", "before_relaxation": {"source": "a calculated one from the Open Quantum Materials Database", "space_group": "C2/c", "cell": {"a": 23.496, "b": 13.821, "c": 14.868, "beta": 111.88}, "sites": [["Cs", "8f", 0.1011, 0.0938, 0.4475], ["Cs", "8f", 0.16, 0.377, 0.9243], ["Sn", "8f", 0.0732, 0.136, 0.7359], ["Sn", "8f", 0.1936, 0.0535, 0.2445], ["Sn", "8f", 0.2293, 0.2151, 0.7317], ["Se", "8f", 0.0454, 0.1634, 0.8859], ["Se", "8f", 0.0736, 0.0376, 0.1661], ["Se", "8f", 0.1145, 0.2734, 0.6571], ["Se", "8f", 0.1948, 0.1005, 0.8621], ["Se", "8f", 0.1951, 0.1983, 0.12], ["Se", "8f", 0.2452, 0.1635, 0.3919], ["Se", "8f", 0.2499, 0.0544, 0.6584]]}}, "notes_on_the_results": {"notes": ["Through its 5 Se, each Sn shares edges with 3 Sn. That count leaves out Cs.", "The relaxed crystal is itself among the listed phases, one from OQMD.", "No moments survive from a start with parallel spins.", "The band gap is direct, at Γ. The valence bands are as high at a point near k = (0, 0.67, 0), to within 0.01 eV. Here k is in the reciprocal axes of the conventional cell."], "on_the_method": {"known_error": "On compounds with a large volume per atom in our tests, it missed measured formation enthalpies by 0.06 eV per atom and volumes by 1.7% on average. Its competing phases and elements may have used any of our builds. Put on one zero, their energies agreed within 0.13 meV per atom in nine of ten, but about one magnetic run in fifty ended in another state."}}, "run_times": {"relaxation_and_ground_state": ["The learned potential PET-MAD, first guess at the structure, which DFT may not use (48 atoms): 14 s on 4 vCPUs (AMD EPYC).", "r²SCAN+rVV10 single point, 2 runs (48 atoms): 27 s (4 k-points) and 54 s (6 k-points, spin-polarised) on 16 vCPUs (Intel Xeon).", "r²SCAN+rVV10 relaxation, 2 runs (48 atoms): 86 s (6 k-points, 9 steps) and 90 s (24 k-points, 2 steps) on 16 vCPUs (Intel Xeon).", "r²SCAN+rVV10 single point with band energies, 2 runs (48 atoms, 6 k-points): 96 s (bands at 20 k-points) and 2.8 min (bands at 31 k-points) on 16 vCPUs (Intel Xeon).", "r²SCAN+rVV10+SOC single point with band energies (48 atoms, 4 k-points, bands at 10 k-points): 2.2 min on 16 vCPUs (Intel Xeon).", "Together these used 2.9 vCPU-hours."]}}